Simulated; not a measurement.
{"material": "amorphous Zr₀.₉Si₀.₁O₁.₂₂N₀.₅₂ on 4H-SiC", "family": "amorphous insulators on GaN and silicon carbide", "design": {"channel": "4H-SiC", "host": "Zr", "guest": "Si", "share": 0.1, "nitrogen": 0.3}, "what": "one periodic stack of amorphous Zr₀.₉Si₀.₁O₁.₂₂N₀.₅₂ and 4H-SiC(0001), with two interfaces", "formula": "Zr32C120H24N22O51Si124", "method": "Quenched from the melt with the learned potential PET-MAD, and partly relaxed in r²SCAN with the channel's inner planes held. The barriers use this stack's line-up, HSE06 edges for the channel, and dielectric-dependent PBE0 edges for the vibrating glass. The channel is two mirrored halves, whose backs are capped with hydrogen and face each other across a gap.", "check_against_measurements": {"summary": "Barriers for holes were compared with 18 photoemission values from three groups, mostly of simple oxides on GaN. A change of insulator within one group's values was 0.63 eV off, against 1.03 eV for predicting no change, but among the metal oxides alone it was hardly better than predicting no change. Barriers for electrons failed the same check (1.6 eV off, no better than no change), and oxynitrides, the interface's own dipole and the other properties are unchecked.", "properties": {"barrier for holes": {"bar": "missed, with an error in a change of 0.63 eV, where 0.5 was allowed and predicting no change gives 1.03", "least_change_taken_as_resolved": "0.65 eV"}}, "failed": {"barrier for electrons": "an error in a change of 1.63 eV, against a bar of 0.50 and 1.60 for predicting no change"}}, "known_limit": "Against 12 measured cases on GaN and SiC, ten of this method's conduction edges were within about 0.8 eV, as often high as low. MgO's was about 3 eV too low, and that of an oxide of Al and Ti 1.5 eV too high. So a change in the barrier for electrons between insulators was no better than predicting none.", "caveats": ["By our own rule, a cell is partly crystallised if its cations' strongest Bragg peak is over half a perfect crystal's. Glassy ones have 0.15 to 0.4 of it, and some lie between.", "The hybrid's gaps of these glasses can miss those of real films by about 2 eV either way. Silica's is 9.9 eV against a measured 8.9 (Afanas'ev and Stesmans, 2000), and MgO's barriers on GaN are 2.3 eV for holes and 0.1 for electrons, against a measured 1.2 and 2.8 (Supardan and colleagues, 2019)."], "quench_ps": 13.8, "partly_crystallised": false, "strongest_bragg_peak_of_the_cations": 0.463, "barriers_ev": {"electrons": -0.189, "holes": 1.115}, "r2scan_gap_at_one_k_point_ev": 2.532, "largest_force_left_ev_angstrom": 0.1, "structure_from_learned_potential": {"lattice_angstrom": [[9.228, 5.328, 0.0], [-9.228, 5.328, 0.0], [0.0, 0.0, 43.982]], "sites_fractional": [["Si", 0.0073, 0.4997, 0.6247], ["Si", 0.1723, 0.8353, 0.6231], ["Si", 0.0029, 0.9991, 0.6233], ["Si", 0.1673, 0.3296, 0.6242], ["Si", 0.3376, 0.6683, 0.623], ["Si", 0.3395, 0.1683, 0.6226], ["Si", 0.5071, 0.502, 0.6226], ["Si", 0.67, 0.8348, 0.624], ["Si", 0.5052, 0.0017, 0.6232], ["Si", 0.6738, 0.3362, 0.6236], ["Si", 0.8376, 0.6678, 0.623], ["Si", 0.836, 0.1668, 0.6226], ["C", 0.1709, 0.6673, 0.6091], ["C", 0.3383, 0.0019, 0.6089], ["C", 0.1702, 0.1659, 0.6091], ["C", 0.3362, 0.4991, 0.6098], ["C", 0.504, 0.834, 0.6091], ["C", 0.5048, 0.335, 0.6088], ["C", 0.6712, 0.6693, 0.6091], ["C", 0.8359, 0.9994, 0.6093], ["C", 0.6702, 0.1678, 0.6087], ["C", 0.8406, 0.5026, 0.6092], ["C", 0.0038, 0.8339, 0.6091], ["C", 0.0037, 0.3331, 0.609], ["Si", 0.1669, 0.6664, 0.5661], ["Si", 0.3342, 0.0004, 0.5659], ["Si", 0.1671, 0.1667, 0.566], ["Si", 0.3334, 0.4995, 0.5663], ["Si", 0.5007, 0.8334, 0.566], ["Si", 0.5007, 0.3336, 0.5659], ["Si", 0.6673, 0.6672, 0.5659], ["Si", 0.8335, 0.9996, 0.566], ["Si", 0.6672, 0.167, 0.5659], ["Si", 0.835, 0.5005, 0.5662], ["Si", 0.0006, 0.8332, 0.566], ["Si", 0.0006, 0.3336, 0.5661], ["C", 0.1667, 0.5, 0.5516], ["C", 0.3333, 0.8333, 0.5516], ["C", 0.1667, 1.0, 0.5516], ["C", 0.3333, 0.3333, 0.5516], ["C", 0.5, 0.6667, 0.5516], ["C", 0.5, 0.1667, 0.5516], ["C", 0.6667, 0.5, 0.5516], ["C", 0.8333, 0.8333, 0.5516], ["C", 0.6667, 1.0, 0.5516], ["C", 0.8333, 0.3333, 0.5516], ["C", 0.0, 0.6667, 0.5516], ["C", 0.0, 0.1667, 0.5516], ["Si", 0.1667, 0.5, 0.5086], ["Si", 0.3333, 0.8333, 0.5086], ["Si", 0.1667, 1.0, 0.5086], ["Si", 0.3333, 0.3333, 0.5086], ["Si", 0.5, 0.6667, 0.5086], ["Si", 0.5, 0.1667, 0.5086], ["Si", 0.6667, 0.5, 0.5086], ["Si", 0.8333, 0.8333, 0.5086], ["Si", 0.6667, 1.0, 0.5086], ["Si", 0.8333, 0.3333, 0.5086], ["Si", 0.0, 0.6667, 0.5086], ["Si", 0.0, 0.1667, 0.5086], ["C", 0.1667, 0.6667, 0.4942], ["C", 0.3333, 0.0, 0.4942], ["C", 0.1667, 0.1667, 0.4942], ["C", 0.3333, 0.5, 0.4942], ["C", 0.5, 0.8333, 0.4942], ["C", 0.5, 0.3333, 0.4942], ["C", 0.6667, 0.6667, 0.4942], ["C", 0.8333, 0.0, 0.4942], ["C", 0.6667, 0.1667, 0.4942], ["C", 0.8333, 0.5, 0.4942], ["C", 0.0, 0.8333, 0.4942], ["C", 0.0, 0.3333, 0.4942], ["Si", 0.1667, 0.6667, 0.4513], ["Si", 0.3333, 0.0, 0.4513], ["Si", 0.1667, 0.1667, 0.4513], ["Si", 0.3333, 0.5, 0.4513], ["Si", 0.5, 0.8333, 0.4513], ["Si", 0.5, 0.3333, 0.4513], ["Si", 0.6667, 0.6667, 0.4513], ["Si", 0.8333, 0.0, 0.4513], ["Si", 0.6667, 0.1667, 0.4513], ["Si", 0.8333, 0.5, 0.4513], ["Si", 0.0, 0.8333, 0.4513], ["Si", 0.0, 0.3333, 0.4513], ["C", 1.0, 0.5, 0.4371], ["C", 0.1667, 0.8333, 0.4371], ["C", 0.0, 0.0, 0.4371], ["C", 0.1667, 0.3333, 0.4371], ["C", 0.3333, 0.6667, 0.4371], ["C", 0.3333, 0.1667, 0.4371], ["C", 0.5, 0.5, 0.4371], ["C", 0.6667, 0.8333, 0.4371], ["C", 0.5, 1.0, 0.4371], ["C", 0.6667, 0.3333, 0.4371], ["C", 0.8333, 0.6667, 0.4371], ["C", 0.8333, 0.1667, 0.4371], ["Si", 1.0, 0.5, 0.3941], ["Si", 0.1667, 0.8333, 0.3941], ["Si", 0.0, 0.0, 0.3941], ["Si", 0.1667, 0.3333, 0.3941], ["Si", 0.3333, 0.6667, 0.3941], ["Si", 0.3333, 0.1667, 0.3941], ["Si", 0.5, 0.5, 0.3941], ["Si", 0.6667, 0.8333, 0.3941], ["Si", 0.5, 1.0, 0.3941], ["Si", 0.6667, 0.3333, 0.3941], ["Si", 0.8333, 0.6667, 0.3941], ["Si", 0.8333, 0.1667, 0.3941], ["C", 0.1667, 0.6667, 0.3797], ["C", 0.3333, 0.0, 0.3797], ["C", 0.1667, 0.1667, 0.3797], ["C", 0.3333, 0.5, 0.3797], ["C", 0.5, 0.8333, 0.3797], ["C", 0.5, 0.3333, 0.3797], ["C", 0.6667, 0.6667, 0.3797], ["C", 0.8333, 0.0, 0.3797], ["C", 0.6667, 0.1667, 0.3797], ["C", 0.8333, 0.5, 0.3797], ["C", 0.0, 0.8333, 0.3797], ["C", 0.0, 0.3333, 0.3797], ["H", 0.1667, 0.6667, 0.3554], ["H", 0.3333, 0.0, 0.3554], ["H", 0.1667, 0.1667, 0.3554], ["H", 0.3333, 0.5, 0.3554], ["H", 0.5, 0.8333, 0.3554], ["H", 0.5, 0.3333, 0.3554], ["H", 0.6667, 0.6667, 0.3554], ["H", 0.8333, 0.0, 0.3554], ["H", 0.6667, 0.1667, 0.3554], ["H", 0.8333, 0.5, 0.3554], ["H", 0.0, 0.8333, 0.3554], ["H", 0.0, 0.3333, 0.3554], ["Si", 0.9956, 0.4989, 0.9963], ["Si", 0.1661, 0.8416, 0.9987], ["Si", 0.9989, 0.0039, 0.9984], ["Si", 0.1628, 0.334, 0.9994], ["Si", 0.3321, 0.6688, 0.0012], ["Si", 0.3369, 0.1733, 0.9995], ["Si", 0.4972, 0.505, 0.0006], ["Si", 0.6661, 0.837, 0.0016], ["Si", 0.4977, 0.001, 1.0], ["Si", 0.6667, 0.3373, 0.0037], ["Si", 0.8317, 0.6705, 0.0008], ["Si", 0.8284, 0.1686, 0.9993], ["C", 0.1623, 0.6685, 0.0113], ["C", 0.3335, 0.0046, 0.014], ["C", 0.1671, 0.1688, 0.0134], ["C", 0.3292, 0.5002, 0.0147], ["C", 0.4982, 0.8357, 0.0153], ["C", 0.4999, 0.3389, 0.0144], ["C", 0.6649, 0.669, 0.0153], ["C", 0.8333, 0.0047, 0.0137], ["C", 0.6641, 0.1679, 0.0149], ["C", 0.8355, 0.504, 0.0142], ["C", 0.999, 0.8376, 0.014], ["C", 0.9963, 0.3352, 0.0134], ["Si", 0.1651, 0.6664, 0.0562], ["Si", 0.3331, 0.0007, 0.057], ["Si", 0.1665, 0.1666, 0.0567], ["Si", 0.3325, 0.4998, 0.0574], ["Si", 0.4997, 0.8337, 0.0576], ["Si", 0.4995, 0.3342, 0.0576], ["Si", 0.6663, 0.667, 0.0577], ["Si", 0.8338, 0.0012, 0.057], ["Si", 0.6664, 0.1663, 0.0576], ["Si", 0.8348, 0.501, 0.0573], ["Si", 0.0001, 0.8346, 0.0569], ["Si", 0.9993, 0.3339, 0.0566], ["C", 0.1667, 0.5, 0.0714], ["C", 0.3333, 0.8333, 0.0714], ["C", 0.1667, 1.0, 0.0714], ["C", 0.3333, 0.3333, 0.0714], ["C", 0.5, 0.6667, 0.0714], ["C", 0.5, 0.1667, 0.0714], ["C", 0.6667, 0.5, 0.0714], ["C", 0.8333, 0.8333, 0.0714], ["C", 0.6667, 1.0, 0.0714], ["C", 0.8333, 0.3333, 0.0714], ["C", 0.0, 0.6667, 0.0714], ["C", 0.0, 0.1667, 0.0714], ["Si", 0.1667, 0.5, 0.1145], ["Si", 0.3333, 0.8333, 0.1145], ["Si", 0.1667, 1.0, 0.1145], ["Si", 0.3333, 0.3333, 0.1145], ["Si", 0.5, 0.6667, 0.1145], ["Si", 0.5, 0.1667, 0.1145], ["Si", 0.6667, 0.5, 0.1145], ["Si", 0.8333, 0.8333, 0.1145], ["Si", 0.6667, 1.0, 0.1145], ["Si", 0.8333, 0.3333, 0.1145], ["Si", 0.0, 0.6667, 0.1145], ["Si", 0.0, 0.1667, 0.1145], ["C", 0.1667, 0.6667, 0.1288], ["C", 0.3333, 0.0, 0.1288], ["C", 0.1667, 0.1667, 0.1288], ["C", 0.3333, 0.5, 0.1288], ["C", 0.5, 0.8333, 0.1288], ["C", 0.5, 0.3333, 0.1288], ["C", 0.6667, 0.6667, 0.1288], ["C", 0.8333, 0.0, 0.1288], ["C", 0.6667, 0.1667, 0.1288], ["C", 0.8333, 0.5, 0.1288], ["C", 0.0, 0.8333, 0.1288], ["C", 0.0, 0.3333, 0.1288], ["Si", 0.1667, 0.6667, 0.1718], ["Si", 0.3333, 0.0, 0.1718], ["Si", 0.1667, 0.1667, 0.1718], ["Si", 0.3333, 0.5, 0.1718], ["Si", 0.5, 0.8333, 0.1718], ["Si", 0.5, 0.3333, 0.1718], ["Si", 0.6667, 0.6667, 0.1718], ["Si", 0.8333, 0.0, 0.1718], ["Si", 0.6667, 0.1667, 0.1718], ["Si", 0.8333, 0.5, 0.1718], ["Si", 0.0, 0.8333, 0.1718], ["Si", 0.0, 0.3333, 0.1718], ["C", 1.0, 0.5, 0.1859], ["C", 0.1667, 0.8333, 0.1859], ["C", 0.0, 0.0, 0.1859], ["C", 0.1667, 0.3333, 0.1859], ["C", 0.3333, 0.6667, 0.1859], ["C", 0.3333, 0.1667, 0.1859], ["C", 0.5, 0.5, 0.1859], ["C", 0.6667, 0.8333, 0.1859], ["C", 0.5, 1.0, 0.1859], ["C", 0.6667, 0.3333, 0.1859], ["C", 0.8333, 0.6667, 0.1859], ["C", 0.8333, 0.1667, 0.1859], ["Si", 1.0, 0.5, 0.229], ["Si", 0.1667, 0.8333, 0.229], ["Si", 0.0, 0.0, 0.229], ["Si", 0.1667, 0.3333, 0.229], ["Si", 0.3333, 0.6667, 0.229], ["Si", 0.3333, 0.1667, 0.229], ["Si", 0.5, 0.5, 0.229], ["Si", 0.6667, 0.8333, 0.229], ["Si", 0.5, 1.0, 0.229], ["Si", 0.6667, 0.3333, 0.229], ["Si", 0.8333, 0.6667, 0.229], ["Si", 0.8333, 0.1667, 0.229], ["C", 0.1667, 0.6667, 0.2433], ["C", 0.3333, 0.0, 0.2433], ["C", 0.1667, 0.1667, 0.2433], ["C", 0.3333, 0.5, 0.2433], ["C", 0.5, 0.8333, 0.2433], ["C", 0.5, 0.3333, 0.2433], ["C", 0.6667, 0.6667, 0.2433], ["C", 0.8333, 0.0, 0.2433], ["C", 0.6667, 0.1667, 0.2433], ["C", 0.8333, 0.5, 0.2433], ["C", 0.0, 0.8333, 0.2433], ["C", 0.0, 0.3333, 0.2433], ["H", 0.1667, 0.6667, 0.2677], ["H", 0.3333, 0.0, 0.2677], ["H", 0.1667, 0.1667, 0.2677], ["H", 0.3333, 0.5, 0.2677], ["H", 0.5, 0.8333, 0.2677], ["H", 0.5, 0.3333, 0.2677], ["H", 0.6667, 0.6667, 0.2677], ["H", 0.8333, 0.0, 0.2677], ["H", 0.6667, 0.1667, 0.2677], ["H", 0.8333, 0.5, 0.2677], ["H", 0.0, 0.8333, 0.2677], ["H", 0.0, 0.3333, 0.2677], ["Zr", 0.7119, 0.1841, 0.7475], ["O", 0.8313, 0.67, 0.6608], ["N", 0.4089, 0.5349, 0.867], ["Zr", 0.1299, 0.7174, 0.8164], ["O", 0.5846, 0.832, 0.8468], ["Zr", 0.8525, 0.5073, 0.6887], ["O", 0.1526, 0.1847, 0.9053], ["O", 0.1727, 0.8704, 0.9621], ["N", 0.6952, 0.2679, 0.9109], ["Zr", 0.3424, 0.4898, 0.6864], ["O", 0.6736, 0.3417, 0.9654], ["O", 0.3139, 0.4783, 0.7731], ["O", 0.7022, 0.3497, 0.7865], ["O", 0.528, 0.483, 0.818], ["O", 0.1988, 0.8728, 0.7797], ["N", 0.8177, 0.9949, 0.9082], ["O", 0.2146, 0.5289, 0.716], ["O", 0.9222, 0.3954, 0.8249], ["O", 0.6746, 0.5114, 0.7106], ["O", 0.0496, 0.1804, 0.7213], ["O", 0.7837, 0.7525, 0.8575], ["Zr", 0.253, 0.2834, 0.7549], ["O", 0.5123, 0.9963, 0.6601], ["O", 0.1449, 0.3221, 0.9626], ["Zr", 0.3666, 0.0198, 0.7474], ["N", 0.81, 0.1729, 0.959], ["O", 0.7801, 0.0453, 0.7849], ["N", 0.0179, 0.4971, 0.6643], ["O", 0.35, 0.6682, 0.964], ["O", 0.8517, 0.3499, 0.7161], ["Zr", 0.8959, 0.0136, 0.7511], ["Zr", 0.5669, 0.4098, 0.9332], ["Zr", 0.4916, 0.143, 0.8805], ["N", 0.0164, 0.6755, 0.7145], ["Zr", 0.26, 0.3034, 0.8678], ["O", 0.3534, 0.1889, 0.9616], ["Zr", 0.7099, 0.7065, 0.6951], ["N", 0.9658, 0.6078, 0.7833], ["O", 0.5192, 0.1069, 0.8358], ["Si", 0.7943, 0.3162, 0.9447], ["N", 0.5376, 0.1634, 0.7216], ["Si", 0.8784, 0.4322, 0.7906], ["N", 0.3413, 0.1838, 0.7807], ["Si", 0.4959, 0.6745, 0.9506], ["O", 0.3408, 0.6682, 0.6608], ["O", 0.0239, 0.0831, 0.8407], ["Zr", 0.3813, 0.5655, 0.8173], ["O", 0.8562, 0.8281, 0.7276], ["Zr", 0.5234, 0.3052, 0.6925], ["N", 0.3656, 0.8391, 0.7237], ["Zr", 0.3935, 0.7285, 0.8795], ["O", 0.5044, 0.999, 0.963], ["Zr", 0.6208, 0.5592, 0.8634], ["O", 0.0069, 0.8645, 0.909], ["N", 0.1638, 0.3189, 0.664], ["O", 0.5322, 0.0533, 0.7772], ["N", 0.5245, 0.6946, 0.714], ["Zr", 0.097, 0.7783, 0.8832], ["Zr", 0.1453, 0.0274, 0.8103], ["Zr", 0.6053, 0.9835, 0.8153], ["Zr", 0.8183, 0.9583, 0.8622], ["O", 0.2898, 0.001, 0.8979], ["O", 0.8256, 0.6751, 0.9639], ["Si", 0.0531, 0.533, 0.9206], ["Zr", 0.9636, 0.2239, 0.8138], ["O", 0.6697, 0.8344, 0.6623], ["O", 0.3442, 0.1718, 0.6609], ["O", 0.6661, 0.3875, 0.8556], ["O", 0.9282, 0.5621, 0.9043], ["N", 0.345, 0.3256, 0.7123], ["Zr", 0.9751, 0.2928, 0.6904], ["O", 0.1825, 0.8368, 0.6599], ["N", 0.9682, 0.4728, 0.9561], ["O", 0.679, 0.5924, 0.9098], ["O", 0.5158, 0.7344, 0.9159], ["N", 0.7879, 0.1181, 0.8424], ["O", 0.9883, 0.6145, 0.852], ["O", 0.8405, 0.165, 0.6599], ["Zr", 0.1882, 0.702, 0.6911], ["N", 0.153, 0.887, 0.8405], ["Zr", 0.9978, 0.1862, 0.9321], ["O", 0.919, 0.3212, 0.773], ["Zr", 0.856, 0.4047, 0.8701], ["O", 0.9628, 0.9024, 0.7826], ["N", 0.9945, 0.0084, 0.9587], ["Zr", 0.8251, 0.8142, 0.9328], ["O", 0.3384, 0.2015, 0.8438], ["O", 0.4711, 0.7539, 0.7888], ["N", 0.655, 0.828, 0.9624], ["O", 0.0105, 0.9998, 0.6607], ["Zr", 0.168, 0.1229, 0.6897], ["Zr", 0.0071, 0.773, 0.7528], ["O", 0.286, 0.6824, 0.8361], ["Zr", 0.3856, 0.6763, 0.7463], ["N", 0.6781, 0.3446, 0.6617], ["Zr", 0.6314, 0.987, 0.9302], ["O", 0.5155, 0.5103, 0.6607], ["O", 0.069, 0.1683, 0.7802], ["N", 0.4939, 0.518, 0.9609], ["O", 0.1798, 0.0115, 0.7272], ["N", 0.2062, 0.6727, 0.9048], ["O", 0.0087, 0.3727, 0.9034], ["Zr", 0.5643, 0.9165, 0.6956], ["O", 0.5097, 0.9609, 0.892], ["Zr", 0.1917, 0.0297, 0.9346], ["Zr", 0.5124, 0.2788, 0.8107], ["O", 0.4455, 0.3109, 0.8972], ["O", 0.1844, 0.3699, 0.8304], ["N", 0.7433, 0.0395, 0.7227]]}, "structure_after_r2scan": {"lattice_angstrom": [[9.228, 5.328, 0.0], [-9.228, 5.328, 0.0], [0.0, 0.0, 43.982]], "sites_fractional": [["Si", 0.0051, 0.498, 0.6244], ["Si", 0.1705, 0.8336, 0.6229], ["Si", 0.001, 0.997, 0.623], ["Si", 0.1649, 0.3272, 0.6241], ["Si", 0.3361, 0.6669, 0.6228], ["Si", 0.337, 0.1657, 0.6224], ["Si", 0.5048, 0.5001, 0.6226], ["Si", 0.6684, 0.833, 0.6238], ["Si", 0.5033, 0.9993, 0.6232], ["Si", 0.6707, 0.3334, 0.6235], ["Si", 0.8354, 0.6659, 0.6229], ["Si", 0.8342, 0.1651, 0.6227], ["C", 0.1694, 0.6659, 0.609], ["C", 0.3368, 0.0001, 0.6089], ["C", 0.1685, 0.164, 0.609], ["C", 0.3344, 0.4976, 0.6098], ["C", 0.5027, 0.8323, 0.609], ["C", 0.5024, 0.3331, 0.6088], ["C", 0.6692, 0.6674, 0.609], ["C", 0.8345, 0.9981, 0.6093], ["C", 0.6686, 0.1658, 0.6088], ["C", 0.8383, 0.5007, 0.6092], ["C", 0.002, 0.8319, 0.609], ["C", 0.0017, 0.3313, 0.6089], ["Si", 0.1667, 0.6662, 0.5661], ["Si", 0.334, 0.0001, 0.5659], ["Si", 0.1668, 0.1663, 0.566], ["Si", 0.333, 0.4992, 0.5662], ["Si", 0.5006, 0.8332, 0.566], ["Si", 0.5003, 0.3332, 0.5659], ["Si", 0.667, 0.667, 0.5659], ["Si", 0.8332, 0.9994, 0.5661], ["Si", 0.6669, 0.1666, 0.566], ["Si", 0.8346, 0.5002, 0.5662], ["Si", 0.0002, 0.8328, 0.566], ["Si", 0.0003, 0.3332, 0.5661], ["C", 0.1667, 0.5, 0.5516], ["C", 0.3333, 0.8333, 0.5516], ["C", 0.1667, 1.0, 0.5516], ["C", 0.3333, 0.3333, 0.5516], ["C", 0.5, 0.6667, 0.5516], ["C", 0.5, 0.1667, 0.5516], ["C", 0.6667, 0.5, 0.5516], ["C", 0.8333, 0.8333, 0.5516], ["C", 0.6667, 1.0, 0.5516], ["C", 0.8333, 0.3333, 0.5516], ["C", 0.0, 0.6667, 0.5516], ["C", 0.0, 0.1667, 0.5516], ["Si", 0.1667, 0.5, 0.5086], ["Si", 0.3333, 0.8333, 0.5086], ["Si", 0.1667, 1.0, 0.5086], ["Si", 0.3333, 0.3333, 0.5086], ["Si", 0.5, 0.6667, 0.5086], ["Si", 0.5, 0.1667, 0.5086], ["Si", 0.6667, 0.5, 0.5086], ["Si", 0.8333, 0.8333, 0.5086], ["Si", 0.6667, 1.0, 0.5086], ["Si", 0.8333, 0.3333, 0.5086], ["Si", 0.0, 0.6667, 0.5086], ["Si", 0.0, 0.1667, 0.5086], ["C", 0.1667, 0.6667, 0.4942], ["C", 0.3333, 0.0, 0.4942], ["C", 0.1667, 0.1667, 0.4942], ["C", 0.3333, 0.5, 0.4942], ["C", 0.5, 0.8333, 0.4942], ["C", 0.5, 0.3333, 0.4942], ["C", 0.6667, 0.6667, 0.4942], ["C", 0.8333, 0.0, 0.4942], ["C", 0.6667, 0.1667, 0.4942], ["C", 0.8333, 0.5, 0.4942], ["C", 0.0, 0.8333, 0.4942], ["C", 0.0, 0.3333, 0.4942], ["Si", 0.1667, 0.6667, 0.4513], ["Si", 0.3333, 0.0, 0.4513], ["Si", 0.1667, 0.1667, 0.4513], ["Si", 0.3333, 0.5, 0.4513], ["Si", 0.5, 0.8333, 0.4513], ["Si", 0.5, 0.3333, 0.4513], ["Si", 0.6667, 0.6667, 0.4513], ["Si", 0.8333, 0.0, 0.4513], ["Si", 0.6667, 0.1667, 0.4513], ["Si", 0.8333, 0.5, 0.4513], ["Si", 0.0, 0.8333, 0.4513], ["Si", 0.0, 0.3333, 0.4513], ["C", 1.0, 0.5, 0.4371], ["C", 0.1667, 0.8333, 0.4371], ["C", 0.0, 0.0, 0.4371], ["C", 0.1667, 0.3333, 0.4371], ["C", 0.3333, 0.6667, 0.4371], ["C", 0.3333, 0.1667, 0.4371], ["C", 0.5, 0.5, 0.4371], ["C", 0.6667, 0.8333, 0.4371], ["C", 0.5, 1.0, 0.4371], ["C", 0.6667, 0.3333, 0.4371], ["C", 0.8333, 0.6667, 0.4371], ["C", 0.8333, 0.1667, 0.4371], ["Si", 1.0, 0.5, 0.3941], ["Si", 0.1667, 0.8333, 0.3941], ["Si", 0.0, 0.0, 0.3941], ["Si", 0.1667, 0.3333, 0.3941], ["Si", 0.3333, 0.6667, 0.3941], ["Si", 0.3333, 0.1667, 0.3941], ["Si", 0.5, 0.5, 0.3941], ["Si", 0.6667, 0.8333, 0.3941], ["Si", 0.5, 1.0, 0.3941], ["Si", 0.6667, 0.3333, 0.3941], ["Si", 0.8333, 0.6667, 0.3941], ["Si", 0.8333, 0.1667, 0.3941], ["C", 0.1667, 0.6667, 0.3797], ["C", 0.3333, 0.0, 0.3797], ["C", 0.1667, 0.1667, 0.3797], ["C", 0.3333, 0.5, 0.3797], ["C", 0.5, 0.8333, 0.3797], ["C", 0.5, 0.3333, 0.3797], ["C", 0.6667, 0.6667, 0.3797], ["C", 0.8333, 0.0, 0.3797], ["C", 0.6667, 0.1667, 0.3797], ["C", 0.8333, 0.5, 0.3797], ["C", 0.0, 0.8333, 0.3797], ["C", 0.0, 0.3333, 0.3797], ["H", 0.1667, 0.6667, 0.3554], ["H", 0.3333, 0.0, 0.3554], ["H", 0.1667, 0.1667, 0.3554], ["H", 0.3333, 0.5, 0.3554], ["H", 0.5, 0.8333, 0.3554], ["H", 0.5, 0.3333, 0.3554], ["H", 0.6667, 0.6667, 0.3554], ["H", 0.8333, 0.0, 0.3554], ["H", 0.6667, 0.1667, 0.3554], ["H", 0.8333, 0.5, 0.3554], ["H", 0.0, 0.8333, 0.3554], ["H", 0.0, 0.3333, 0.3554], ["Si", 0.9943, 0.4962, 0.9961], ["Si", 0.1649, 0.8381, 0.999], ["Si", 0.9974, 0.0003, 0.9981], ["Si", 0.1613, 0.3314, 0.9993], ["Si", 0.3306, 0.6667, 0.0012], ["Si", 0.3345, 0.17, 0.9993], ["Si", 0.4953, 0.5029, 0.0008], ["Si", 0.6643, 0.8343, 0.0011], ["Si", 0.4965, 0.9988, 0.0001], ["Si", 0.666, 0.3351, 0.0034], ["Si", 0.8311, 0.6688, 0.0008], ["Si", 0.8274, 0.1662, 0.9993], ["C", 0.1615, 0.6662, 0.0115], ["C", 0.3323, 0.0024, 0.0139], ["C", 0.1659, 0.1666, 0.0133], ["C", 0.3274, 0.4982, 0.0148], ["C", 0.497, 0.8337, 0.0152], ["C", 0.4988, 0.3362, 0.014], ["C", 0.664, 0.6671, 0.0152], ["C", 0.832, 0.0021, 0.0135], ["C", 0.6631, 0.1664, 0.0148], ["C", 0.834, 0.5019, 0.014], ["C", 0.9984, 0.8352, 0.0141], ["C", 0.9955, 0.3332, 0.0134], ["Si", 0.1648, 0.6658, 0.0562], ["Si", 0.333, 0.0004, 0.0569], ["Si", 0.1662, 0.166, 0.0566], ["Si", 0.3321, 0.4993, 0.0574], ["Si", 0.4995, 0.8334, 0.0575], ["Si", 0.4993, 0.3338, 0.0575], ["Si", 0.6661, 0.6668, 0.0576], ["Si", 0.8335, 0.0006, 0.0568], ["Si", 0.6662, 0.166, 0.0575], ["Si", 0.8346, 0.5007, 0.0572], ["Si", 1.0, 0.8343, 0.0569], ["Si", 0.999, 0.3335, 0.0566], ["C", 0.1667, 0.5, 0.0714], ["C", 0.3333, 0.8333, 0.0714], ["C", 0.1667, 1.0, 0.0714], ["C", 0.3333, 0.3333, 0.0714], ["C", 0.5, 0.6667, 0.0714], ["C", 0.5, 0.1667, 0.0714], ["C", 0.6667, 0.5, 0.0714], ["C", 0.8333, 0.8333, 0.0714], ["C", 0.6667, 1.0, 0.0714], ["C", 0.8333, 0.3333, 0.0714], ["C", 0.0, 0.6667, 0.0714], ["C", 0.0, 0.1667, 0.0714], ["Si", 0.1667, 0.5, 0.1145], ["Si", 0.3333, 0.8333, 0.1145], ["Si", 0.1667, 1.0, 0.1145], ["Si", 0.3333, 0.3333, 0.1145], ["Si", 0.5, 0.6667, 0.1145], ["Si", 0.5, 0.1667, 0.1145], ["Si", 0.6667, 0.5, 0.1145], ["Si", 0.8333, 0.8333, 0.1145], ["Si", 0.6667, 1.0, 0.1145], ["Si", 0.8333, 0.3333, 0.1145], ["Si", 0.0, 0.6667, 0.1145], ["Si", 0.0, 0.1667, 0.1145], ["C", 0.1667, 0.6667, 0.1288], ["C", 0.3333, 0.0, 0.1288], ["C", 0.1667, 0.1667, 0.1288], ["C", 0.3333, 0.5, 0.1288], ["C", 0.5, 0.8333, 0.1288], ["C", 0.5, 0.3333, 0.1288], ["C", 0.6667, 0.6667, 0.1288], ["C", 0.8333, 0.0, 0.1288], ["C", 0.6667, 0.1667, 0.1288], ["C", 0.8333, 0.5, 0.1288], ["C", 0.0, 0.8333, 0.1288], ["C", 0.0, 0.3333, 0.1288], ["Si", 0.1667, 0.6667, 0.1718], ["Si", 0.3333, 0.0, 0.1718], ["Si", 0.1667, 0.1667, 0.1718], ["Si", 0.3333, 0.5, 0.1718], ["Si", 0.5, 0.8333, 0.1718], ["Si", 0.5, 0.3333, 0.1718], ["Si", 0.6667, 0.6667, 0.1718], ["Si", 0.8333, 0.0, 0.1718], ["Si", 0.6667, 0.1667, 0.1718], ["Si", 0.8333, 0.5, 0.1718], ["Si", 0.0, 0.8333, 0.1718], ["Si", 0.0, 0.3333, 0.1718], ["C", 1.0, 0.5, 0.1859], ["C", 0.1667, 0.8333, 0.1859], ["C", 0.0, 0.0, 0.1859], ["C", 0.1667, 0.3333, 0.1859], ["C", 0.3333, 0.6667, 0.1859], ["C", 0.3333, 0.1667, 0.1859], ["C", 0.5, 0.5, 0.1859], ["C", 0.6667, 0.8333, 0.1859], ["C", 0.5, 1.0, 0.1859], ["C", 0.6667, 0.3333, 0.1859], ["C", 0.8333, 0.6667, 0.1859], ["C", 0.8333, 0.1667, 0.1859], ["Si", 1.0, 0.5, 0.229], ["Si", 0.1667, 0.8333, 0.229], ["Si", 0.0, 0.0, 0.229], ["Si", 0.1667, 0.3333, 0.229], ["Si", 0.3333, 0.6667, 0.229], ["Si", 0.3333, 0.1667, 0.229], ["Si", 0.5, 0.5, 0.229], ["Si", 0.6667, 0.8333, 0.229], ["Si", 0.5, 1.0, 0.229], ["Si", 0.6667, 0.3333, 0.229], ["Si", 0.8333, 0.6667, 0.229], ["Si", 0.8333, 0.1667, 0.229], ["C", 0.1667, 0.6667, 0.2433], ["C", 0.3333, 0.0, 0.2433], ["C", 0.1667, 0.1667, 0.2433], ["C", 0.3333, 0.5, 0.2433], ["C", 0.5, 0.8333, 0.2433], ["C", 0.5, 0.3333, 0.2433], ["C", 0.6667, 0.6667, 0.2433], ["C", 0.8333, 0.0, 0.2433], ["C", 0.6667, 0.1667, 0.2433], ["C", 0.8333, 0.5, 0.2433], ["C", 0.0, 0.8333, 0.2433], ["C", 0.0, 0.3333, 0.2433], ["H", 0.1667, 0.6667, 0.2677], ["H", 0.3333, 0.0, 0.2677], ["H", 0.1667, 0.1667, 0.2677], ["H", 0.3333, 0.5, 0.2677], ["H", 0.5, 0.8333, 0.2677], ["H", 0.5, 0.3333, 0.2677], ["H", 0.6667, 0.6667, 0.2677], ["H", 0.8333, 0.0, 0.2677], ["H", 0.6667, 0.1667, 0.2677], ["H", 0.8333, 0.5, 0.2677], ["H", 0.0, 0.8333, 0.2677], ["H", 0.0, 0.3333, 0.2677], ["Zr", 0.7018, 0.1779, 0.7461], ["O", 0.827, 0.665, 0.6606], ["N", 0.4085, 0.5277, 0.8667], ["Zr", 0.1141, 0.6925, 0.816], ["O", 0.5781, 0.8313, 0.8468], ["Zr", 0.8481, 0.5008, 0.6884], ["O", 0.1482, 0.1754, 0.9053], ["O", 0.1716, 0.8632, 0.9623], ["N", 0.689, 0.2458, 0.9111], ["Zr", 0.338, 0.4842, 0.6864], ["O", 0.6729, 0.3381, 0.9649], ["O", 0.3084, 0.4676, 0.7728], ["O", 0.6986, 0.3353, 0.7875], ["O", 0.5252, 0.471, 0.8187], ["O", 0.1899, 0.8569, 0.7796], ["N", 0.8129, 0.9878, 0.9085], ["O", 0.2076, 0.5209, 0.7156], ["O", 0.9427, 0.4006, 0.8229], ["O", 0.6692, 0.5052, 0.7104], ["O", 0.0412, 0.1702, 0.7208], ["O", 0.7683, 0.7436, 0.861], ["Zr", 0.2488, 0.2718, 0.755], ["O", 0.5085, 0.9925, 0.6601], ["O", 0.1436, 0.318, 0.9625], ["Zr", 0.3578, 0.0073, 0.7477], ["N", 0.8091, 0.1684, 0.9591], ["O", 0.7785, 0.0228, 0.7885], ["N", 0.0144, 0.4945, 0.6641], ["O", 0.3469, 0.6648, 0.964], ["O", 0.8455, 0.3422, 0.7154], ["Zr", 0.888, 0.0031, 0.7517], ["Zr", 0.5482, 0.3924, 0.9351], ["Zr", 0.4864, 0.1314, 0.8801], ["N", 0.0114, 0.671, 0.7131], ["Zr", 0.2578, 0.2938, 0.8682], ["O", 0.3492, 0.1839, 0.9611], ["Zr", 0.7055, 0.7003, 0.6948], ["N", 0.9592, 0.5915, 0.7807], ["O", 0.5061, 0.0904, 0.8352], ["Si", 0.7917, 0.3091, 0.9442], ["N", 0.5267, 0.1554, 0.7216], ["Si", 0.876, 0.4174, 0.7895], ["N", 0.3358, 0.1699, 0.7809], ["Si", 0.4913, 0.6698, 0.9503], ["O", 0.3383, 0.6658, 0.6607], ["O", 0.0097, 0.0643, 0.8401], ["Zr", 0.3773, 0.5531, 0.817], ["O", 0.849, 0.8194, 0.7278], ["Zr", 0.5174, 0.2999, 0.6922], ["N", 0.3597, 0.8296, 0.723], ["Zr", 0.3874, 0.7188, 0.879], ["O", 0.5016, 0.9956, 0.9631], ["Zr", 0.6157, 0.5432, 0.8652], ["O", 0.0004, 0.8514, 0.9095], ["N", 0.1594, 0.3142, 0.6637], ["O", 0.528, 0.0405, 0.7762], ["N", 0.518, 0.6863, 0.7135], ["Zr", 0.0807, 0.7603, 0.8822], ["Zr", 0.1389, 0.0112, 0.8103], ["Zr", 0.5993, 0.9771, 0.8147], ["Zr", 0.8068, 0.9533, 0.8628], ["O", 0.2839, 0.9946, 0.8974], ["O", 0.8267, 0.6749, 0.9641], ["Si", 0.0469, 0.5212, 0.9198], ["Zr", 0.9614, 0.2127, 0.814], ["O", 0.6667, 0.8301, 0.6621], ["O", 0.3391, 0.1679, 0.6606], ["O", 0.6575, 0.3645, 0.8558], ["O", 0.918, 0.5417, 0.9029], ["N", 0.3384, 0.318, 0.7119], ["Zr", 0.9756, 0.29, 0.6904], ["O", 0.1794, 0.8346, 0.6598], ["N", 0.9651, 0.4672, 0.9557], ["O", 0.6703, 0.5747, 0.9115], ["O", 0.5083, 0.7238, 0.9154], ["N", 0.7868, 0.1289, 0.8441], ["O", 0.9608, 0.6007, 0.8504], ["O", 0.8385, 0.164, 0.6601], ["Zr", 0.1842, 0.6981, 0.6903], ["N", 0.1449, 0.8677, 0.84], ["Zr", 0.9964, 0.178, 0.9327], ["O", 0.9077, 0.2991, 0.7722], ["Zr", 0.8499, 0.3837, 0.8682], ["O", 0.9579, 0.89, 0.7825], ["N", 0.9922, 0.0016, 0.9584], ["Zr", 0.8156, 0.8012, 0.932], ["O", 0.3297, 0.1872, 0.8439], ["O", 0.4639, 0.7422, 0.789], ["N", 0.6507, 0.8226, 0.9618], ["O", 0.0067, 0.9954, 0.6603], ["Zr", 0.162, 0.1146, 0.6896], ["Zr", 0.999, 0.7614, 0.7522], ["O", 0.2742, 0.6625, 0.836], ["Zr", 0.3791, 0.6677, 0.7463], ["N", 0.6717, 0.3389, 0.6617], ["Zr", 0.6276, 0.9857, 0.9302], ["O", 0.5114, 0.506, 0.6607], ["O", 0.065, 0.1564, 0.7798], ["N", 0.4893, 0.5142, 0.9612], ["O", 0.1753, 0.0049, 0.7272], ["N", 0.1966, 0.6621, 0.9031], ["O", 0.004, 0.3599, 0.9034], ["Zr", 0.5575, 0.9075, 0.695], ["O", 0.5025, 0.9509, 0.8921], ["Zr", 0.1855, 0.0159, 0.9343], ["Zr", 0.5067, 0.2683, 0.8112], ["O", 0.4438, 0.306, 0.8965], ["O", 0.1825, 0.3544, 0.8302], ["N", 0.7309, 0.026, 0.7243]]}, "definitions": "The barrier for holes is the channel's valence edge less the insulator's, and that for electrons is the insulator's conduction edge less the channel's. By our own rule, the glass's valence edge passes over one filled level for every 20 anions, which in oxides usually puts it 0.2 to 0.7 eV under the highest, and with nitrogen can put it further. Its conduction edge passes over up to as many empty levels that are spread over fewer than ten atoms.", "run_times": ["r²SCAN and HSE06 on the channel's crystal (8 atoms): 8 s on 16 vCPUs (Intel Xeon).", "melt, quench and vibrations of the glass with PET-MAD, 6 runs (104 atoms): 946 to 2,155 s each on 4 vCPUs (AMD EPYC, Intel Xeon).", "r²SCAN relaxation of the glass in the DFT code, 6 runs (104 atoms): 159 to 1,494 s each on 16 vCPUs (AMD EPYC, Intel Xeon).", "levels of the glass in the DFT code, once with HSE06 and twice with dielectric-dependent PBE0, 6 runs (104 atoms): 212 to 431 s each on 16 vCPUs (AMD EPYC).", "melt and quench of the insulator on the channel with PET-MAD, 10 runs (277 atoms): 911 to 1,389 s each on 16 vCPUs (AMD EPYC, Intel Xeon).", "r²SCAN relaxation of the stack in the DFT code, 10 runs (373 atoms): 162 to 456 s each on 16 vCPUs (AMD EPYC, Intel Xeon)."]}